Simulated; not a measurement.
{"formula": "ZnNi4O5", "space_group": "C2/m", "property": "lattice thermal conductivity", "of": {"temperature_K": 600}, "method": {"name": "the phonons' Boltzmann equation with three-phonon, four-phonon and isotope scattering but none by spins, and wave-like tunnelling between branches, on forces from r²SCAN+U", "program": "The DFT code, phono3py 4.13 and FourPhonon 1.3, with our own scripts for the force constants", "known_error": "In our test of r²SCAN near 300 K on 7 crystals with such strongly damped phonons, it was typically a factor of 1.4 from the measured value, and mostly too low. None of those was a metal or a magnet, or held hydrogen."}, "notes": ["The crystal is taken as perfectly ordered, and any mixing of its elements on one kind of site, as in a solid solution, would usually lower the conductivity, and greatly if their masses differ widely.", "The conductivity is a mean over directions, for the perfect lattice as it is at 0 K, whether or not that survives to this temperature.", "The force constants were fitted to the forces in 70 randomly displaced supercells, with Born charges found by perturbation theory with PBEsol+U, on the crystal as relaxed in that, with a U of 6.2 eV on Ni.", "The forces are those of the antiferromagnetic state that was calculated, at 0 K. Heat that the spins carry is left out, and so is their scattering of phonons. That scattering would lower the lattice's part, above all where the spins are disordered. In our test at 300 K, MnF₂, MnO and MnTe, and NiO and Fe₂O₃ with a U, came out at 0.7 to 1.4 times their measured conductivities, but Cr₂O₃ at 3.4 times.", "The strongest bonds set the cubic forces' share, which says little of a loosely held atom.", "The carriers' medians are weighted by the heat that each mode carries, and that of the free path needn't be the product of the other two. These medians follow whichever modes still carry the heat, so more scattering can raise them.", "Branches are counted from the lowest at each wavevector.", "The phonons' mesh has 1,050 wavevectors, and a listed mode's share of the heat is that of all its equivalent wavevectors together. The modes nearest Γ also stand for the longer waves that the mesh misses, so their shares, and those of the lowest frequencies, depend on the mesh.", "Tunnelling between branches is in the conductivity, and is left out of the shares of the heat and of the medians.", "The grains' walls are taken to scatter every phonon. The values by axis within one grain have the bulk crystal's tunnelling.", "An element's sites are numbered in the order in which the structure lists them.", "The heat capacity and the diffusivity too are the vibrations' alone.", "Wavevectors q are in the reciprocal axes of the conventional cell.", "The remaining notes are on the crystal's structure and ground state.", "In our tests on oxides of divalent Mn or Ni, the gap in r²SCAN with a U was mostly too narrow, by up to 1.8 eV.", "r²SCAN+U can choose the wrong magnetic order, or give one to a crystal that really has none."], "caution": "Some of these results are doubtful; see the notes after them.", "structure": {"cell": {"a": 9.851, "b": 2.973, "c": 7.268, "beta": 119.47}, "sites": [["Zn", "2a", 0, 0, 0], ["Ni", "4i", 0.2002, 0, 0.799], ["Ni", "4i", 0.4003, 0, 0.5996], ["O", "2c", 0, 0, 0.5], ["O", "4i", 0.2009, 0, 0.3021], ["O", "4i", 0.3989, 0, 0.1023]], "relaxed_in": "r²SCAN+U (U = 2.4 eV on Ni)", "starting_structure": "a calculated one from the Materials Project"}, "values": {"conductivity_W_per_m_K": 8.7, "conductivity_by_axis_W_per_m_K": {"a": 8.4, "b": 10, "c": 8.5}, "principal_conductivities_W_per_m_K": [7.1, 8.9, 10], "isotopically_pure_conductivity_W_per_m_K": 8.7, "conductivity_in_100_nm_grains_W_per_m_K": 5.7, "conductivity_by_axis_within_one_100_nm_grain_W_per_m_K": {"a": 5.6, "b": 6.2, "c": 5.5}, "frequency_below_which_heat_is_carried_in_100_nm_grains_cm-1": {"50%": 111, "90%": 280}, "percent_of_heat_by_the_lowest_three_branches_in_100_nm_grains": 64, "lattice_thermal_diffusivity_mm2_per_s": 2.0, "isochoric_heat_capacity_MJ_per_m3_K": 4.24, "heat_carriers": {"median_free_path_nm": 39, "median_speed_km_per_s": 3.6, "median_lifetime_ps": 9.9, "percent_of_heat_capacity_that_carries_half_the_heat": 0.47}, "frequency_below_which_heat_is_carried_cm-1": {"50%": 78, "90%": 247}, "percent_of_heat_by_frequency_cm-1": {"0 to 50": 25, "50 to 100": 37, "100 to 150": 16, "150 to 200": 5, "200 to 250": 7, "250 to 300": 5, "over 300": 5}, "percent_of_heat_by_branch": {"1": 44, "2": 14, "3": 19, "4": 2, "5": 2, "6": 1, "7 to 30": 18}, "modes_that_carry_the_most_heat": [{"branch": 1, "at": "q = (0, 1/15, 0)", "equivalent_wavevectors": 2, "frequency_cm-1": 28, "speed_km_per_s": 3.7, "lifetime_ps": 210, "percent_of_heat": 6.0}, {"branch": 1, "at": "q = (1/5, 1/15, −1/7)", "equivalent_wavevectors": 4, "frequency_cm-1": 39, "speed_km_per_s": 3.6, "lifetime_ps": 120, "percent_of_heat": 5.0}, {"branch": 1, "at": "q = (1/5, 0, −1/7)", "equivalent_wavevectors": 2, "frequency_cm-1": 28, "speed_km_per_s": 3.7, "lifetime_ps": 160, "percent_of_heat": 4.1}, {"branch": 2, "at": "q = (1/5, 1/15, −1/7)", "equivalent_wavevectors": 4, "frequency_cm-1": 39, "speed_km_per_s": 3.6, "lifetime_ps": 65, "percent_of_heat": 2.8}, {"branch": 3, "at": "q = (1/5, 0, −1/7)", "equivalent_wavevectors": 2, "frequency_cm-1": 54, "speed_km_per_s": 6.9, "lifetime_ps": 21, "percent_of_heat": 2.0}, {"branch": 3, "at": "q = (0, 1/15, 0)", "equivalent_wavevectors": 2, "frequency_cm-1": 52, "speed_km_per_s": 6.9, "lifetime_ps": 19, "percent_of_heat": 1.9}, {"branch": 3, "at": "q = (0, 1/15, 1/7)", "equivalent_wavevectors": 4, "frequency_cm-1": 74, "speed_km_per_s": 6.8, "lifetime_ps": 12, "percent_of_heat": 1.9}, {"branch": 3, "at": "q = (1/5, 0, 0)", "equivalent_wavevectors": 2, "frequency_cm-1": 54, "speed_km_per_s": 6.9, "lifetime_ps": 18, "percent_of_heat": 1.7}], "heat_capacity_weighted_anharmonic_linewidth_percent_of_frequency": 5.2, "cubic_forces_at_classical_thermal_displacements_percent_of_harmonic": 24, "four_phonon_percent_of_heat_carrying_phonons_scattering": 15, "tunnelling_percent_of_conductivity": 9}, "ground_state": {"method": "r²SCAN+U", "program": "dft", "energy_above_hull_meV_per_atom": 25, "magnetic_order": "antiferromagnetic"}, "notes_on_the_results": {"notes": ["The direction of the lowest principal value lies 30° from the normal to b and c.", "The conductivity would be 17% higher without four-phonon scattering, and unchanged in the relaxation-time approximation.", "Our own correction for the longest sound waves, which phono3py's mesh samples poorly, gives 13% of the conductivity.", "Tunnelling isn't calculated again for the mean values without four-phonon scattering, with one isotope of each element and in grains, but is held at 0.77 W/(m K).", "By the fitted force constants, the lowest optical mode at Γ is 139 cm⁻¹, moving the atoms mostly along b, with 75% of its kinetic energy on Zn and 20% on Ni (19% on Ni2); and the lowest mode of the waves that double the cell, at q = (0, 0, 1/2), is 91 cm⁻¹, moving the atoms mostly along b, with 50% of its kinetic energy on Zn, 35% on Ni (31% on Ni1) and 14% on O (11% on O3).", "At 600 K its phonons are strongly damped. Heat then also shifts their frequencies, which is left out, and can change the value by a third or more.", "A separate calculation of its harmonic spectrum, by frozen waves, found no imaginary mode at its own wavevectors."]}, "run_times": {"this_property": ["Drawing of randomly displaced supercells: 3 s on 4 vCPUs (Intel Xeon).", "r²SCAN+U single point, 74 runs (spin-polarised): from 18 s (80 atoms, 4 k-points) to 86 s (100 atoms, 10 k-points) on 16 vCPUs (AMD EPYC), summing to 50 min.", "PBEsol+U single point (20 atoms, 60 k-points, spin-polarised): 14 s on 4 vCPUs (AMD EPYC).", "PBEsol+U single point (20 atoms, 225 k-points, spin-polarised): 11 s on 16 vCPUs (AMD EPYC).", "PBEsol+U relaxation (20 atoms, 60 k-points, spin-polarised, 5 steps): 14 s on 16 vCPUs (AMD EPYC).", "PBEsol+U single point with band energies, 2 runs (20 atoms, 225 k-points, spin-polarised): 12 s (bands at 22 k-points) and 26 s (bands at 159 k-points) on 16 vCPUs (AMD EPYC).", "PBEsol+U DFPT permittivity and Born charges with their ground state (20 atoms, 96 k-points, 864-point k-mesh for the field's response in a reduced basis, spin-polarised): 14 min on 32 vCPUs (Intel Xeon).", "phono3py and FourPhonon, phonon Boltzmann transport with three-phonon scattering and randomly sampled four-phonon processes, after a fit of force constants to given forces (10 atoms, 1,050 three-phonon q-points): 5.3 min on 16 vCPUs (AMD EPYC).", "Together these used 23 vCPU-hours."]}}